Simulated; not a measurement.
{"formula": "C16H14N2OS", "space_group": "P2_1", "property": "relaxed structure and formation energy", "method": {"name": "r²SCAN+rVV10", "program": "dft", "known_error": "On molecular and organic crystals with hydrogen in our tests, none with a Hubbard U, it put 14 formation energies 0.1 eV per atom below their measured enthalpies, and made volumes 5% too small, on average. Its competing phases and elements may have used any of our builds. Put on one zero, their energies agreed within 0.13 meV per atom in nine of ten, but about one magnetic run in fifty ended in another state."}, "notes": ["The hull is built from a list of measured and predicted phases of these elements, in the same method. Most of those were relaxed by a learned potential and then loosely by DFT, which in a few left the potential's cell as it was.", "The formation energy leaves out zero-point energy, which matters with so much hydrogen.", "The cohesive energy is relative to free atoms, and not to free molecules.", "An organic compound can lie far above the hull and still keep, since its bonds change only over high barriers.", "The groups are judged by their atoms' distances, and leave out bonds to metals.", "A label such as C1 counts that element's sites, in the structure's order.", "The formation energy is relative to graphite, H₂ molecules, O₂ molecules, N₂ molecules and orthorhombic S₈.", "Our list of phases has no other structure of this formula, so none was compared."], "caution": "Some of these results are doubtful; see the notes after them.", "values": {"formation_energy_eV_per_atom": 0.001, "energy_above_hull_meV_per_atom": 255, "cohesive_energy_eV_per_atom": 5.04, "band_gap_eV": 1.96, "gap_is_direct": true, "least_direct_gap_eV": 1.96, "density_g_per_cm3": 1.41, "volume_Å3_per_atom": 9.79, "magnetic_order": "none", "covalent_groups_of_non_metals_per_formula_unit": {"C16H14N2OS": 1}, "dimensions_of_bonding": 0, "is_polar": true, "nearest_neighbours_Å": {"C–H": 1.08, "C–N": 1.16, "C–O": 1.21, "C–C": 1.37, "C–S": 1.74}, "neighbours": {"C1, C3, C4 and C5": "1 H at 1.08 Å and 2 C at 1.38 to 1.41 Å (C–C–C 119 to 122°)", "C2": "1 H at 1.11 Å, 1 O at 1.21 Å and 1 C at 1.49 Å (O–C–C 125°)", "C6 and C13": "1 N at 1.16 Å and 1 C at 1.42 Å (N–C–C 175 to 178°)", "C7 and C10": "3 C at 1.37 to 1.45 Å", "C8": "2 H at 1.10 Å (103° apart) and 2 C at 1.49 and 1.53 Å (C–C–C 116°)", "C9": "2 C at 1.40 and 1.42 Å (120° apart) and 1 S at 1.74 Å", "C11": "3 C (1 at 1.37, 1 at 1.45 and 1 at 1.51 Å)", "C12 and C14": "1 H at 1.09 to 1.10 Å and 3 C at 1.51 to 1.54 Å", "C15": "2 H at 1.09 Å (108° apart), 1 C at 1.53 Å and 1 S at 1.81 Å (C–C–S 113°)", "C16": "3 H at 1.09 Å and 1 C at 1.52 Å", "H1, H2, H3, H4, H5, H6, H7, H8, H9, H10, H11, H12, H13 and H14": "1 C at 1.08 to 1.11 Å", "O": "1 C at 1.21 Å", "N1 and N2": "1 C at 1.16 Å", "S": "2 C at 1.74 and 1.81 Å (101° apart)"}, "lowest_mixture_of_other_formulas": [{"formula": "C", "share_of_atoms": 0.441}, {"formula": "(NH4)2S", "space_group": "Fm-3m", "share_of_atoms": 0.324, "formation_energy_eV_per_atom": -0.377, "structure_is_from": "OQMD"}, {"formula": "CH4", "space_group": "I-43m", "share_of_atoms": 0.147, "formation_energy_eV_per_atom": -0.258, "structure_is_from": "the Materials Project"}, {"formula": "H2O", "space_group": "R-3", "share_of_atoms": 0.088, "formation_energy_eV_per_atom": -1.067, "structure_is_from": "the Materials Project"}], "energy_above_that_mixture_meV_per_atom": 255}, "structure": {"cell": {"a": 7.312, "b": 7.414, "c": 12.336, "beta": 95.22}, "sites": [["C", "2a", -0.007, 0, 0.2573], ["C", "2a", 0.0222, 0.0273, 0.7743], ["C", "2a", 0.0126, 0.8693, 0.4358], ["C", "2a", 0.0912, 0.9042, 0.3389], ["C", "2a", 0.1613, 0.4324, 0.5497], ["C", "2a", 0.165, 0.4854, 0.9667], ["C", "2a", 0.1864, 0.5626, 0.7316], ["C", "2a", 0.222, 0.0715, 0.7931], ["C", "2a", 0.2622, 0.5307, 0.6316], ["C", "2a", 0.2573, 0.6366, 0.9264], ["C", "2a", 0.2839, 0.6648, 0.8188], ["C", "2a", 0.3502, 0.964, 0.726], ["C", "2a", 0.3375, 0.7522, 0.0093], ["C", "2a", 0.4275, 0.798, 0.7903], ["C", "2a", 0.4316, 0.1893, 0.2666], ["C", "2a", 0.5072, 0.0824, 0.6941], ["H", "2a", 0.0571, 0.0339, 0.1843], ["H", "2a", 0.0668, 0.6056, 0.1749], ["H", "2a", 0.0872, 0.7936, 0.5007], ["H", "2a", 0.2198, 0.4064, 0.4736], ["H", "2a", 0.2311, 0.2161, 0.7753], ["H", "2a", 0.2291, 0.8584, 0.3286], ["H", "2a", 0.2609, 0.0647, 0.8811], ["H", "2a", 0.2699, 0.9178, 0.652], ["H", "2a", 0.3122, 0.2717, 0.2804], ["H", "2a", 0.3855, 0.0744, 0.216], ["H", "2a", 0.4528, 0.2034, 0.6523], ["H", "2a", 0.4051, 0.6249, 0.234], ["H", "2a", 0.4077, 0.5128, 0.3606], ["H", "2a", 0.5009, 0.8479, 0.8658], ["O", "2a", 0.0437, 0.4192, 0.2919], ["N", "2a", 0.1014, 0.3601, 1.0051], ["N", "2a", 0.3995, 0.846, 0.0782], ["S", "2a", 0.478, 0.6054, 0.6018]], "relaxed_in": "r²SCAN+rVV10", "before_relaxation": {"source": "a measured one from the Crystallography Open Database", "space_group": "P2_1", "cell": {"a": 7.534, "b": 7.61, "c": 12.685, "beta": 97.25}, "sites": [["C", "2a", 0.004, 0, 0.2595], ["C", "2a", 0.0088, 0.0137, 0.7725], ["C", "2a", 0.0241, 0.8689, 0.4314], ["C", "2a", 0.1002, 0.9067, 0.339], ["C", "2a", 0.1423, 0.4267, 0.5579], ["C", "2a", 0.1599, 0.4817, 0.9615], ["C", "2a", 0.1707, 0.5576, 0.7327], ["C", "2a", 0.2023, 0.0563, 0.787], ["C", "2a", 0.2436, 0.5231, 0.6384], ["C", "2a", 0.2516, 0.6291, 0.9232], ["C", "2a", 0.2704, 0.6588, 0.8193], ["C", "2a", 0.3233, 0.9472, 0.7237], ["C", "2a", 0.3391, 0.7389, 0.006], ["C", "2a", 0.405, 0.791, 0.7906], ["C", "2a", 0.457, 0.1851, 0.2612], ["C", "2a", 0.4699, 0.0623, 0.6872], ["H", "2a", 0.0556, 0.0261, 0.1985], ["H", "2a", 0.0629, 0.5717, 0.184], ["H", "2a", 0.0881, 0.804, 0.4856], ["H", "2a", 0.1908, 0.4019, 0.4957], ["H", "2a", 0.2153, 0.1789, 0.7684], ["H", "2a", 0.2153, 0.8686, 0.3317], ["H", "2a", 0.2462, 0.0442, 0.8618], ["H", "2a", 0.2502, 0.9005, 0.6606], ["H", "2a", 0.3566, 0.2606, 0.2707], ["H", "2a", 0.4128, 0.0904, 0.2139], ["H", "2a", 0.4164, 0.1606, 0.6478], ["H", "2a", 0.453, 0.6041, 0.2519], ["H", "2a", 0.4615, 0.4947, 0.3571], ["H", "2a", 0.4659, 0.839, 0.8572], ["O", "2a", 0.0627, 0.4109, 0.2904], ["N", "2a", 0.0965, 0.3643, 0.9971], ["N", "2a", 0.4059, 0.8234, 0.0733], ["S", "2a", 0.4545, 0.5935, 0.612]]}}, "measured": ["Measured at an unlisted temperature: a = 7.534 Å, b = 7.610 Å, c = 12.685 Å and β = 97.25° (Xie et al., Chemical Communications, 2006; COD 7100921). The relaxed volume is 7.7% smaller. In the measured cell, the relaxed fractional coordinates put every atom but H within 0.30 Å of its measured place, and every H within 0.42 Å. A measured place of H is often rough, above all where it was found with X-rays, which hardly see H and put it too near the atom that it is bonded to. One C atom's nearest N in the measured crystal lies at 1.13 Å, and in the relaxed one those two lie 1.16 Å apart. Either the calculation or the measurement may be at fault, since published coordinates are often much less sure than the cell."], "notes_on_the_results": {"notes": ["DFT reaches this structure both by itself and after a learned potential has taken the relaxation's first steps. No distortion of lower symmetry was looked for, except any that an order of spins or orbitals brings, so the crystal may be unstable against one.", "Its volume ends 8% smaller than in the measured structure from which it began. The calculation leaves out thermal and zero-point expansion.", "The strongest bonds, judged by their lengths, form separate C₁₆H₁₄ON₂S groups, and the shortest contact between those is H–H at 2.19 Å. Between atoms other than H it is C–N at 3.20 Å.", "No moments survive from a start with parallel spins.", "The band gap is direct, at Γ.", "In our tests on crystals of molecules, so narrow a gap in r²SCAN+rVV10 was typically 25 to 40% narrower than HSE06's, which may itself be too narrow."]}, "run_times": {"relaxation_and_ground_state": ["The learned potential PET-MAD, first guess at the structure, which DFT may not use (68 atoms): 54 s on 4 vCPUs (AMD EPYC).", "r²SCAN+rVV10 single point, 2 runs (68 atoms, 18 k-points, spin-polarised): 32 s each on 16 vCPUs (Intel Xeon).", "r²SCAN+rVV10 relaxation, 4 runs (68 atoms): from 29 s (12 k-points, 9 steps) to 55 s (18 k-points, 15 steps) on 16 vCPUs, summing to 2.8 min.", "r²SCAN+rVV10 single point with band energies, 2 runs (68 atoms, 18 k-points): 13 s (bands at 6 k-points) and 36 s (bands at 66 k-points) on 16 vCPUs (AMD EPYC).", "Together these used 78 vCPU-minutes."]}}